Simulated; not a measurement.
{"formula": "AgZnGaS3", "space_group": "Cm", "property": "second-order optical susceptibility", "method": {"name": "r²SCAN perturbation theory to third order, for the electrons at low frequency with the ions held", "program": "The DFT code, with our own scripts for the figures over directions", "known_error": "In our tests on CdTe, ZnGeP₂, GaAs and ZnO, whose gaps in r²SCAN are under 1.5 eV, the largest entries were 1.2, 1.2, 1.35 and 3.2 times those measured with infrared light (ZnO's by Zu et al., arXiv:2304.14532), and a smaller entry was far rougher."}, "notes": ["The response has local fields but no excitons, and keeps r²SCAN's own gap, which is about 1.3 eV on its k-mesh, though a mesh can miss the band edges.", "d is half of χ⁽²⁾, in Voigt's notation with x along a, y along b and z normal to both. Symmetry, and Kleinman's at low frequency, gives the entries that aren't listed, and all change sign in the inverted crystal.", "A powder's d is Kurtz and Perry's root mean square over orientations, which ignores phase matching. The largest d is a size, without its sign.", "The remaining notes are on the crystal's structure and ground state.", "r²SCAN puts Cu's and Ag's filled d levels too high, so such a compound's gap is typically 0.6 to 1.1 eV too narrow, and can close."], "structure": {"cell": {"a": 12.933, "b": 3.798, "c": 5.666, "beta": 115.86}, "sites": [["Ag", "2a", 0, 0, 0], ["Zn", "2a", 0.3326, 0, 0.3155], ["Ga", "2a", 0.6638, 0, 0.6643], ["S", "2a", 0.1777, 0, 0.4378], ["S", "2a", 0.4986, 0, 0.6981], ["S", "2a", 0.8182, 0, 0.0662]], "relaxed_in": "r²SCAN", "starting_structure": "a calculated one, made by putting other elements into a structure from the Materials Project or the Crystallography Open Database and relaxing it with the learned potential PET-OMat"}, "values": {"powder_d_pm_per_V": 16.1, "largest_d_with_pump_and_harmonic_polarised_alike_pm_per_V": 29.9, "light_polarised_for_that_d": "at θ = 25° from z and φ = 0° from x", "d_pm_per_V": {"d11": -24.0, "d33": 19.4, "d13": 12.7, "d31": 8.51, "d32": 1.15, "d12": -0.79}, "refractive_indices_for_light_polarised": {"along b": 2.425, "at θ = 55° from z and φ = 0° from x": 2.464, "at θ = 35° from z and φ = 180° from x": 2.482}, "miller_ratio_pm_per_V": 0.126}, "ground_state": {"method": "r²SCAN", "program": "dft", "energy_above_hull_meV_per_atom": 22, "magnetic_order": "none"}, "notes_on_the_results": {"notes": ["Miller's ratio is the powder's d over the cube of the mean linear susceptibility. The run bounds its own numerical error at 0.01 pm/V in an entry of d."]}, "run_times": {"this_property": ["r²SCAN DFPT Raman tensors and χ⁽²⁾ with their ground state (6 atoms, 144 k-points, 2,250-point k-mesh for the density and further k-points of its own for the field's response): 9.8 min on 16 vCPUs (AMD EPYC)."]}}